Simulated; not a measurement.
{"formula": "In3GaP4", "space_group": "P-43m", "property": "relaxed structure and formation energy", "method": {"name": "r²SCAN", "program": "dft", "known_error": "On compounds other than oxides and halides in our tests, it missed measured formation enthalpies by 0.06 eV per atom and volumes by 1.6% on average. Its competing phases and elements may have used one too. Put on one zero, their energies agreed within 0.13 meV per atom in nine of ten, but about one magnetic run in fifty ended in another state."}, "notes": ["A learned potential took the relaxation's first steps, and DFT finished it. No distortion of lower symmetry was looked for, except any that an order of spins or orbitals brings, so the crystal may be unstable against one.", "The hull is built from a list of measured and predicted phases of these elements, in the same method. Most of those were relaxed by a learned potential and then loosely by DFT, which in a few left the potential's cell as it was.", "Our list of phases has no other structure of this formula, so none was compared.", "The gap in r²SCAN is typically 20 to 30% too narrow, by our tests."], "structure": {"cell": {"a": 5.792}, "sites": [["In", "3c", 0, 0.5, 0.5], ["Ga", "1a", 0, 0, 0], ["P", "4e", 0.2388, 0.2388, 0.2388]], "relaxed_in": "r²SCAN", "before_relaxation": {"source": "a calculated one from the Alexandria database", "space_group": "P-43m", "cell": {"a": 5.84}, "sites": [["In", "3c", 0, 0.5, 0.5], ["Ga", "1a", 0, 0, 0], ["P", "4e", 0.2391, 0.2391, 0.2391]]}}, "values": {"formation_energy_eV_per_atom": -0.396, "energy_above_hull_meV_per_atom": 19, "cohesive_energy_eV_per_atom": 3.34, "band_gap_eV": 1.22, "gap_is_direct": true, "least_direct_gap_eV": 1.22, "density_g_per_cm3": 4.6, "volume_Å3_per_atom": 24.29, "magnetic_order": "none", "dimensions_of_bonding": 3, "is_polar": false, "nearest_neighbours_Å": {"Ga–P": 2.4, "In–P": 2.55}, "neighbours": {"In": "4 P at 2.55 Å [InP₄ tetrahedron, angles 107 to 114°]", "Ga": "4 P at 2.40 Å [GaP₄ tetrahedron]", "P": "1 Ga at 2.40 Å and 3 In at 2.55 Å"}, "lowest_mixture_of_other_formulas": [{"formula": "InP", "space_group": "F-43m", "share_of_atoms": 0.75, "formation_energy_eV_per_atom": -0.378, "structure_is_from": "the Materials Project"}, {"formula": "GaP", "space_group": "F-43m", "share_of_atoms": 0.25, "formation_energy_eV_per_atom": -0.526, "structure_is_from": "the Materials Project"}], "energy_above_that_mixture_meV_per_atom": 19}, "measured": ["Measured on In0.75Ga0.25P (P63mc): band gap 1.6 eV (nanostructure, 10 K, photoluminescence assigned to band-to-band emission)."], "notes_on_the_results": {"notes": ["Through its 4 P, In shares corners with 8 In (In–P–In 107°) and 4 Ga. Through its 4 P, Ga shares corners with 12 In.", "The formation energy is relative to tetragonal In, α-Ga and black P (measured enthalpies usually start from red P or else from white P, which lies higher).", "No moments survive from a start with parallel spins.", "The band gap is direct, at Γ."]}, "run_times": {"relaxation_and_ground_state": ["The learned potential PET-MAD, first guess at the structure, which DFT may not use (8 atoms): 11 s on 4 vCPUs (AMD EPYC).", "r²SCAN single point, 2 runs (8 atoms): 7 s (54 k-points, spin-polarised) and 13 s (256 k-points) on 4 vCPUs (Intel Xeon).", "r²SCAN relaxation (8 atoms, 54 k-points, 4 steps): 19 s on 4 vCPUs (AMD EPYC 7R43).", "r²SCAN single point with band energies, 2 runs (8 atoms, 54 k-points): 5 s (bands at 19 k-points) and 7 s (bands at 9 k-points) on 4 vCPUs.", "Together these used 4.1 vCPU-minutes."]}}